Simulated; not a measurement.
{"series": "Adatoms on Ta(110) with Pt in a quarter of its top layer", "what_changes": "the adatom", "about": "These values are gathered from the members' own records, and the series may have further members that aren't given here. A pair of members is compared in the methods that have both. The methods disagree on it if two put it in opposite orders, each by more than any stated margin, and it's otherwise too close to tell if one is within that margin. Signs are counted likewise. A percentage is null where the mean size is within the margin. Agreement between methods doesn't show that they're right.", "quantities": [{"quantity": "barrier for hopping, in the easiest direction, in eV", "methods_and_checks": ["Plane-wave PAW in the DFT code. Sites and paths were searched on a learned potential that was corrected to each member's first method, and were converged in every semilocal one, while any hybrid's values are single points. A barrier for hopping is the highest saddle on the lowest route that was found from the adatom's lowest site to a copy of it, less that site's energy. On flat faces, mostly of metals, r²SCAN+rVV10's barriers have a median error of 26% against 87 measurements, which misses our mark of 20%. No strained, capped, alloyed or partly covered metal was among them."], "members": [{"member": "Co", "note": "Its own record lists a doubt.", "r²SCAN+rVV10": 0.835, "PBEsol": 0.793, "RPBE": 0.7}, {"member": "Cu", "r²SCAN+rVV10": 0.492, "PBEsol": 0.493, "RPBE": 0.364}, {"member": "Mo", "r²SCAN+rVV10": 1.477, "PBEsol": 1.431, "RPBE": 1.323}, {"member": "Ru", "r²SCAN+rVV10": 1.121, "PBEsol": 1.071, "RPBE": 0.996}, {"member": "W", "r²SCAN+rVV10": 1.768, "PBEsol": 1.673, "RPBE": 1.544}], "agreement": {"margin": 0.02, "all methods": {"on_each_member's_sign": {"agree": 5, "disagree": 0}, "on_each_pair's_order": {"agree": 10, "disagree": 0}}, "PBEsol against r²SCAN+rVV10": {"on_each_member's_sign": {"agree": 5, "disagree": 0}, "on_each_pair's_order": {"agree": 10, "disagree": 0}, "mean_difference": -0.0464, "mean_absolute_difference_as_percent_of_the_mean_size": 4.1, "mean_absolute_difference_in_changes_between_members_as_percent_of_their_mean_size": 6.3}, "RPBE against r²SCAN+rVV10": {"on_each_member's_sign": {"agree": 5, "disagree": 0}, "on_each_pair's_order": {"agree": 10, "disagree": 0}, "mean_difference": -0.153, "mean_absolute_difference_as_percent_of_the_mean_size": 13.5, "mean_absolute_difference_in_changes_between_members_as_percent_of_their_mean_size": 7.0}}}, {"quantity": "barrier for exchange with a surface atom, in eV", "methods_and_checks": ["Plane-wave PAW in the DFT code. Sites and paths were searched on a learned potential that was corrected to each member's first method, and were converged in every semilocal one, while any hybrid's values are single points. In an exchange the adatom takes a surface atom's place, and that atom becomes the adatom. On flat faces, mostly of metals, r²SCAN+rVV10's barriers have a median error of 26% against 87 measurements, which misses our mark of 20%. No strained, capped, alloyed or partly covered metal was among them."], "members": [{"member": "Co", "note": "Its own record lists a doubt.", "r²SCAN+rVV10": 0.991, "PBEsol": 0.657, "RPBE": 0.654}, {"member": "Mo", "r²SCAN+rVV10": 1.308, "PBEsol": 1.278, "RPBE": 1.12}, {"member": "Ru", "r²SCAN+rVV10": 0.872, "PBEsol": 0.897, "RPBE": 0.813}, {"member": "W", "r²SCAN+rVV10": 1.215, "PBEsol": 1.213, "RPBE": 1.041}], "agreement": {"margin": 0.02, "all methods": {"on_each_member's_sign": {"agree": 4, "disagree": 0}, "on_each_pair's_order": {"agree": 5, "disagree": 1}}, "PBEsol against r²SCAN+rVV10": {"on_each_member's_sign": {"agree": 4, "disagree": 0}, "on_each_pair's_order": {"agree": 5, "disagree": 1}, "mean_difference": -0.0852, "mean_absolute_difference_as_percent_of_the_mean_size": 8.9, "mean_absolute_difference_in_changes_between_members_as_percent_of_their_mean_size": 72.1}, "RPBE against r²SCAN+rVV10": {"on_each_member's_sign": {"agree": 4, "disagree": 0}, "on_each_pair's_order": {"agree": 5, "disagree": 1}, "mean_difference": -0.19, "mean_absolute_difference_as_percent_of_the_mean_size": 17.3, "mean_absolute_difference_in_changes_between_members_as_percent_of_their_mean_size": 55.4}}}, {"quantity": "adsorption energy, in eV", "methods_and_checks": ["Plane-wave PAW in the DFT code. Sites and paths were searched on a learned potential that was corrected to each member's first method, and were converged in every semilocal one, while any hybrid's values are single points. An adsorption energy is from the clean slab and the free atom, and is negative where the atom binds. Against 26 measured adsorption energies of metal atoms, nearly all on metals, r²SCAN+rVV10's median error is 26% (0.53 eV; always guessing the measured median gives 15%), and it binds too strongly in 21. That misses our mark of 10%."], "members": [{"member": "Co", "note": "Its own record lists a doubt.", "r²SCAN+rVV10": -4.468, "PBEsol": -5.214, "RPBE": -3.99}, {"member": "Cu", "r²SCAN+rVV10": -3.891, "PBEsol": -3.815, "RPBE": -3.001}, {"member": "Mo", "r²SCAN+rVV10": -4.802, "PBEsol": -5.77, "RPBE": -4.56}, {"member": "Ru", "r²SCAN+rVV10": -6.341, "PBEsol": -7.197, "RPBE": -5.803}, {"member": "W", "r²SCAN+rVV10": -6.459, "PBEsol": -7.187, "RPBE": -5.936}], "agreement": {"margin": 0.02, "all methods": {"on_each_member's_sign": {"agree": 5, "disagree": 0}, "on_each_pair's_order": {"agree": 9, "disagree": 0, "too_close_to_tell": 1}}, "PBEsol against r²SCAN+rVV10": {"on_each_member's_sign": {"agree": 5, "disagree": 0}, "on_each_pair's_order": {"agree": 9, "disagree": 0, "too_close_to_tell": 1}, "mean_difference": -0.644, "mean_absolute_difference_as_percent_of_the_mean_size": 13.0, "mean_absolute_difference_in_changes_between_members_as_percent_of_their_mean_size": 31.6}, "RPBE against r²SCAN+rVV10": {"on_each_member's_sign": {"agree": 5, "disagree": 0}, "on_each_pair's_order": {"agree": 10, "disagree": 0}, "mean_difference": 0.534, "mean_absolute_difference_as_percent_of_the_mean_size": 10.3, "mean_absolute_difference_in_changes_between_members_as_percent_of_their_mean_size": 19.3}}}]}